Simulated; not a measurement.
{"formula": "CaMg2Zn6", "space_group": "Immm", "property": "Bader charges", "method": {"name": "r²SCAN, with Bader's analysis of the density", "program": "our DFT code", "known_error": "In our tests on over 100 crystals, our DFT code's and VASP's mean charges of an element differed by 0.01 e in the median, and by about 0.3 e at most, in perchlorates, where our DFT code's match a calculation with all the electrons."}, "notes": ["Sites are numbered by element in the order of the structure's list, and are given only where an element's atoms differ by 0.05 e or more.", "A Bader charge is not an oxidation state: in a salt it's usually smaller, and in an alloy it also counts how the atoms share the space.", "Our own script averages the atoms' charges, and gives any maximum of the density on a bond between two like atoms of a non-metal or metalloid to those atoms.", "Electrons between the atoms, as in an electride, count as an atom's unless the density has a maximum there."], "structure": {"cell": {"a": 3.365, "b": 7.5, "c": 13.091}, "sites": [["Ca", "2a", 0, 0, 0], ["Mg", "4j", 0.5, 0, 0.3592], ["Zn", "4h", 0, 0.1691, 0.5], ["Zn", "8l", 0, 0.3178, 0.3228]], "relaxed_in": "r²SCAN", "starting_structure": "a calculated one from the Alexandria database"}, "values": {"mean_charges_e": {"Ca": 1.33, "Mg": 1.54, "Zn": -0.73}, "charges_of_unlike_sites_e": {"Zn1": -0.99, "Zn2": -0.6}, "mean_basin_volumes_Å3": {"Ca": 13.8, "Mg": 6.7, "Zn": 23.0}}, "ground_state": {"method": "r²SCAN", "program": "our DFT code", "energy_above_hull_meV_per_atom": 106, "magnetic_order": "none"}, "run_times": {"this_property": ["Our DFT code, r²SCAN single point with Bader charges (9 atoms, 540 k-points): 42 s on 4 vCPUs (Intel Xeon)."]}}